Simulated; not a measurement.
{"formula": "Zr11VO24", "space_group": "P1", "property": "electric field gradients and quadrupole couplings", "method": {"name": "r²SCAN+U (U = 1 eV on V)", "program": "dft", "known_error": "In our tests on 74 crystals, none a known magnet or with a U, 83 quadrupole couplings lay typically 10% from the measured ones, but small ones can be far off, and in four salts with nearly degenerate d orbitals Fe's Mössbauer splittings were mostly 1.6 to 3 times too large."}, "notes": ["The gradients are for atoms at rest. Vzz is the tensor's principal value of largest size. A coupling is the size of eQVzz/h, for the isotope's tabulated quadrupole moment Q (Stone, IAEA, INDC(NDS)-0833, 2021). A site's number counts its element's sites in the structure's order.", "The gradients are those of the magnetic state, whose order, uneven filling of the orbitals or slight distortion can give a site a gradient or an asymmetry that the structure's symmetry forbids. Where it makes a site's atoms differ, the largest is given. An NQR line leaves out the hyperfine field of that order, which would split it.", "The remaining notes are on the crystal's structure and ground state.", "r²SCAN+U can choose the wrong magnetic order, or give one to a crystal that really has none.", "A U can give moments to a compound with one d electron that really has none, as it does the metal SrVO₃, and VO₂, whose ions really pair."], "caution": "Some of these results are doubtful; see the notes after them.", "values": {"sites": {"Zr1": {"Vzz_1e21_V_per_m2": 7.16, "asymmetry": 0.73, "isotope": "91Zr", "quadrupole_coupling_size_MHz": 30.5, "highest_NQR_line_MHz": 8.43}, "Zr2": {"Vzz_1e21_V_per_m2": 7.98, "asymmetry": 0.33, "isotope": "91Zr", "quadrupole_coupling_size_MHz": 33.9, "highest_NQR_line_MHz": 9.97}, "Zr3": {"Vzz_1e21_V_per_m2": 5.39, "asymmetry": 0.63, "isotope": "91Zr", "quadrupole_coupling_size_MHz": 22.9, "highest_NQR_line_MHz": 6.45}, "Zr4": {"Vzz_1e21_V_per_m2": -4.73, "asymmetry": 0.78, "isotope": "91Zr", "quadrupole_coupling_size_MHz": 20.1, "highest_NQR_line_MHz": 5.52}, "Zr5": {"Vzz_1e21_V_per_m2": 4.0, "asymmetry": 0.59, "isotope": "91Zr", "quadrupole_coupling_size_MHz": 17.0, "highest_NQR_line_MHz": 4.82}, "Zr6": {"Vzz_1e21_V_per_m2": 6.15, "asymmetry": 0.39, "isotope": "91Zr", "quadrupole_coupling_size_MHz": 26.2, "highest_NQR_line_MHz": 7.63}, "Zr7": {"Vzz_1e21_V_per_m2": 8.0, "asymmetry": 0.75, "isotope": "91Zr", "quadrupole_coupling_size_MHz": 34.1, "highest_NQR_line_MHz": 9.38}, "Zr8": {"Vzz_1e21_V_per_m2": 4.08, "asymmetry": 0.83, "isotope": "91Zr", "quadrupole_coupling_size_MHz": 17.4, "highest_NQR_line_MHz": 4.72}, "Zr9": {"Vzz_1e21_V_per_m2": 6.93, "asymmetry": 0.25, "isotope": "91Zr", "quadrupole_coupling_size_MHz": 29.5, "highest_NQR_line_MHz": 8.74}, "Zr10": {"Vzz_1e21_V_per_m2": 4.84, "asymmetry": 0.49, "isotope": "91Zr", "quadrupole_coupling_size_MHz": 20.6, "highest_NQR_line_MHz": 5.92}, "Zr11": {"Vzz_1e21_V_per_m2": 5.32, "asymmetry": 0.43, "isotope": "91Zr", "quadrupole_coupling_size_MHz": 22.7, "highest_NQR_line_MHz": 6.58}, "V": {"Vzz_1e21_V_per_m2": 9.62, "asymmetry": 0.28, "Vzz_axis": "at 22° to its shortest bond (to O)", "isotope": "51V", "quadrupole_coupling_size_MHz": 12.1, "highest_NQR_line_MHz": 2.57}, "O1": {"Vzz_1e21_V_per_m2": 1.05, "asymmetry": 0.31, "isotope": "17O", "quadrupole_coupling_size_MHz": 0.652, "highest_NQR_line_MHz": 0.192}, "O2": {"Vzz_1e21_V_per_m2": 1.22, "asymmetry": 0.6, "isotope": "17O", "quadrupole_coupling_size_MHz": 0.753, "highest_NQR_line_MHz": 0.213}, "O3": {"Vzz_1e21_V_per_m2": 0.78, "asymmetry": 0.82, "isotope": "17O", "quadrupole_coupling_size_MHz": 0.481, "highest_NQR_line_MHz": 0.131}, "O4": {"Vzz_1e21_V_per_m2": 1.12, "asymmetry": 0.04, "isotope": "17O", "quadrupole_coupling_size_MHz": 0.691, "highest_NQR_line_MHz": 0.207}, "O5": {"Vzz_1e21_V_per_m2": 1.05, "asymmetry": 0.68, "isotope": "17O", "quadrupole_coupling_size_MHz": 0.647, "highest_NQR_line_MHz": 0.181}, "O6": {"Vzz_1e21_V_per_m2": -1.56, "asymmetry": 0.82, "isotope": "17O", "quadrupole_coupling_size_MHz": 0.967, "highest_NQR_line_MHz": 0.264}, "O7": {"Vzz_1e21_V_per_m2": 0.99, "asymmetry": 0.85, "isotope": "17O", "quadrupole_coupling_size_MHz": 0.61, "highest_NQR_line_MHz": 0.165}, "O8": {"Vzz_1e21_V_per_m2": -3.02, "asymmetry": 0.28, "isotope": "17O", "quadrupole_coupling_size_MHz": 1.87, "highest_NQR_line_MHz": 0.552}, "O9": {"Vzz_1e21_V_per_m2": 2.08, "asymmetry": 0.24, "isotope": "17O", "quadrupole_coupling_size_MHz": 1.29, "highest_NQR_line_MHz": 0.381}, "O10": {"Vzz_1e21_V_per_m2": 1.21, "asymmetry": 0.15, "isotope": "17O", "quadrupole_coupling_size_MHz": 0.752, "highest_NQR_line_MHz": 0.225}, "O11": {"Vzz_1e21_V_per_m2": 1.36, "asymmetry": 0.75, "isotope": "17O", "quadrupole_coupling_size_MHz": 0.839, "highest_NQR_line_MHz": 0.231}, "O12": {"Vzz_1e21_V_per_m2": 2.32, "asymmetry": 0.47, "isotope": "17O", "quadrupole_coupling_size_MHz": 1.44, "highest_NQR_line_MHz": 0.415}, "O13": {"Vzz_1e21_V_per_m2": 1.25, "asymmetry": 0.05, "isotope": "17O", "quadrupole_coupling_size_MHz": 0.773, "highest_NQR_line_MHz": 0.232}, "O14": {"Vzz_1e21_V_per_m2": 0.93, "asymmetry": 0.84, "isotope": "17O", "quadrupole_coupling_size_MHz": 0.575, "highest_NQR_line_MHz": 0.156}, "O15": {"Vzz_1e21_V_per_m2": 2.26, "asymmetry": 0.39, "isotope": "17O", "quadrupole_coupling_size_MHz": 1.4, "highest_NQR_line_MHz": 0.407}, "O16": {"Vzz_1e21_V_per_m2": -1.28, "asymmetry": 0.91, "isotope": "17O", "quadrupole_coupling_size_MHz": 0.79, "highest_NQR_line_MHz": 0.212}, "O17": {"Vzz_1e21_V_per_m2": 1.28, "asymmetry": 0.11, "isotope": "17O", "quadrupole_coupling_size_MHz": 0.791, "highest_NQR_line_MHz": 0.237}, "O18": {"Vzz_1e21_V_per_m2": 1.59, "asymmetry": 0.44, "isotope": "17O", "quadrupole_coupling_size_MHz": 0.983, "highest_NQR_line_MHz": 0.285}, "O19": {"Vzz_1e21_V_per_m2": 3.6, "asymmetry": 0.4, "isotope": "17O", "quadrupole_coupling_size_MHz": 2.23, "highest_NQR_line_MHz": 0.649}, "O20": {"Vzz_1e21_V_per_m2": 0.81, "asymmetry": 0.75, "isotope": "17O", "quadrupole_coupling_size_MHz": 0.499, "highest_NQR_line_MHz": 0.137}, "O21": {"Vzz_1e21_V_per_m2": 2.8, "asymmetry": 0.44, "isotope": "17O", "quadrupole_coupling_size_MHz": 1.73, "highest_NQR_line_MHz": 0.502}, "O22": {"Vzz_1e21_V_per_m2": 0.99, "asymmetry": 0.71, "isotope": "17O", "quadrupole_coupling_size_MHz": 0.614, "highest_NQR_line_MHz": 0.17}, "O23": {"Vzz_1e21_V_per_m2": -1.43, "asymmetry": 0.74, "isotope": "17O", "quadrupole_coupling_size_MHz": 0.888, "highest_NQR_line_MHz": 0.245}, "O24": {"Vzz_1e21_V_per_m2": 1.09, "asymmetry": 0.1, "isotope": "17O", "quadrupole_coupling_size_MHz": 0.672, "highest_NQR_line_MHz": 0.201}}}, "structure": {"cell": {"a": 6.835, "b": 7.241, "c": 9.508, "alpha": 93.46, "beta": 91.55, "gamma": 115.98}, "sites": [["Zr", "1a", 0, 0, 0], ["Zr", "1a", 0.018, 0.5414, 0.9569], ["Zr", "1a", 0.1313, 0.7771, 0.6467], ["Zr", "1a", 0.1634, 0.3158, 0.598], ["Zr", "1a", 0.3201, 0.6625, 0.3342], ["Zr", "1a", 0.3582, 0.2035, 0.291], ["Zr", "1a", 0.4669, 0.429, 0.975], ["Zr", "1a", 0.6535, 0.3269, 0.6701], ["Zr", "1a", 0.6869, 0.8703, 0.6254], ["Zr", "1a", 0.7953, 0.1084, 0.3061], ["Zr", "1a", 0.8327, 0.6515, 0.2664], ["V", "1a", 0.5311, 0.975, 0.9338], ["O", "1a", 0.0234, 0.4744, 0.7224], ["O", "1a", 0.0295, 0.9896, 0.2237], ["O", "1a", 0.0412, 0.0131, 0.6278], ["O", "1a", 0.065, 0.7137, 0.429], ["O", "1a", 0.0928, 0.6071, 0.1691], ["O", "1a", 0.1229, 0.3113, 0.9755], ["O", "1a", 0.1239, 0.3274, 0.3747], ["O", "1a", 0.0898, 0.8176, 0.8684], ["O", "1a", 0.3631, 0.1315, 0.0457], ["O", "1a", 0.3614, 0.6555, 0.5593], ["O", "1a", 0.3997, 0.3849, 0.7626], ["O", "1a", 0.3912, 0.7131, 0.9545], ["O", "1a", 0.4203, 0.2634, 0.5043], ["O", "1a", 0.445, 0.9673, 0.3042], ["O", "1a", 0.4578, 0.9927, 0.7202], ["O", "1a", 0.4576, 0.4971, 0.2078], ["O", "1a", 0.6901, 0.8108, 0.3881], ["O", "1a", 0.6991, 0.3216, 0.8944], ["O", "1a", 0.7341, 0.0522, 0.09], ["O", "1a", 0.7111, 0.3469, 0.2924], ["O", "1a", 0.7621, 0.9533, 0.84], ["O", "1a", 0.7719, 0.632, 0.6382], ["O", "1a", 0.7868, 0.6613, 0.0436], ["O", "1a", 0.7894, 0.1651, 0.5418]], "relaxed_in": "r²SCAN+U (U = 1 eV on V)", "starting_structure": "a calculated one from the Materials Project"}, "ground_state": {"method": "r²SCAN+U", "program": "dft", "energy_above_hull_meV_per_atom": 20, "magnetic_order": "ferromagnetic", "kind_of_order_is_decided_in_this_method": false}, "notes_on_the_results": {"notes": ["By Löwdin's projections, V's d orbitals hold 3.14 electrons, and dxy + dx²−y² − (dxz + dyz)/2 − dz² is +0.56, with z along the axis of Vzz. These counts move charge from anions to cations, so they compare only between sites with like neighbours, and to about 0.03 electron. A positive imbalance makes Vzz more positive, but uneven p orbitals, which aren't counted, often outweigh it.", "Where the asymmetry is near 1, Vzz's sign and axis say little.", "The remaining notes are on the crystal's structure and ground state.", "The magnetic order is undecided, since the lowest states are too close to rank with confidence.", "The electrons with a U may settle in several states, and this is the lowest that a search found in this cell."]}, "run_times": {"this_property": ["r²SCAN+U single point with electric field gradients (36 atoms, 100 k-points, spin-polarised): 2.3 min on 16 vCPUs (AMD EPYC).", "r²SCAN+U single point (36 atoms, 100 k-points, spin-polarised): 2.8 min on 16 vCPUs (AMD EPYC).", "Together these used 82 vCPU-minutes."]}}